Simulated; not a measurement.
{"formula": "Fe(SO4)2", "space_group": "R3", "property": "electric field gradients and quadrupole couplings", "method": {"name": "r²SCAN+U (U = 2.5 eV on Fe)", "program": "dft", "known_error": "In our tests on 74 crystals, none a known magnet or with a U, 83 quadrupole couplings lay typically 10% from the measured ones, but small ones can be far off, and in four salts with nearly degenerate d orbitals Fe's Mössbauer splittings were mostly 1.6 to 3 times too large."}, "notes": ["The gradients are for atoms at rest. Vzz is the tensor's principal value of largest size. A coupling is the size of eQVzz/h, for the isotope's tabulated quadrupole moment Q (Stone, IAEA, INDC(NDS)-0833, 2021). A site's number counts its element's sites in the structure's order.", "The gradients are those of the magnetic state, whose order, uneven filling of the orbitals or slight distortion can give a site a gradient or an asymmetry that the structure's symmetry forbids. Where it makes a site's atoms differ, the largest is given. An NQR line leaves out the hyperfine field of that order, which would split it.", "The remaining notes are on the crystal's structure and ground state.", "In our tests on oxides, the gap in r²SCAN with a U missed measured ones by 0.5 eV on average, and was about as often too wide as too narrow.", "r²SCAN+U can choose the wrong magnetic order, or give one to a crystal that really has none."], "caution": "The crystal's structure or ground state is in some doubt; see the notes after the results.", "values": {"sites": {"Fe1": {"Vzz_1e21_V_per_m2": 0.42, "asymmetry": 0.0}, "Fe2": {"Vzz_1e21_V_per_m2": 0.56, "asymmetry": 0.0}, "Fe3": {"Vzz_1e21_V_per_m2": -0.144, "asymmetry": 0.0}, "S1": {"Vzz_1e21_V_per_m2": -2.91, "asymmetry": 0.09, "isotope": "33S", "quadrupole_coupling_size_MHz": 4.88, "highest_NQR_line_MHz": 2.44}, "S2": {"Vzz_1e21_V_per_m2": -3.22, "asymmetry": 0.59, "isotope": "33S", "quadrupole_coupling_size_MHz": 5.4, "highest_NQR_line_MHz": 2.85}, "O1": {"Vzz_1e21_V_per_m2": 13.2, "asymmetry": 0.33, "Vzz_axis": "towards a neighbouring S", "isotope": "17O", "quadrupole_coupling_size_MHz": 8.14, "highest_NQR_line_MHz": 2.39}, "O2": {"Vzz_1e21_V_per_m2": 14.5, "asymmetry": 0.09, "Vzz_axis": "towards a neighbouring S", "isotope": "17O", "quadrupole_coupling_size_MHz": 8.95, "highest_NQR_line_MHz": 2.68}, "O3": {"Vzz_1e21_V_per_m2": 14.1, "asymmetry": 0.14, "Vzz_axis": "towards a neighbouring S", "isotope": "17O", "quadrupole_coupling_size_MHz": 8.74, "highest_NQR_line_MHz": 2.61}, "O4": {"Vzz_1e21_V_per_m2": 12.7, "asymmetry": 0.36, "Vzz_axis": "towards a neighbouring S", "isotope": "17O", "quadrupole_coupling_size_MHz": 7.88, "highest_NQR_line_MHz": 2.31}, "O5": {"Vzz_1e21_V_per_m2": -11.8, "asymmetry": 0.52, "Vzz_axis": "at 87° to its shortest bond (to S)", "isotope": "17O", "quadrupole_coupling_size_MHz": 7.32, "highest_NQR_line_MHz": 2.09}, "O6": {"Vzz_1e21_V_per_m2": 13.6, "asymmetry": 0.12, "Vzz_axis": "towards a neighbouring S", "isotope": "17O", "quadrupole_coupling_size_MHz": 8.42, "highest_NQR_line_MHz": 2.52}, "O7": {"Vzz_1e21_V_per_m2": -11.0, "asymmetry": 0.68, "Vzz_axis": "at 89° to its shortest bond (to S)", "isotope": "17O", "quadrupole_coupling_size_MHz": 6.83, "highest_NQR_line_MHz": 1.91}, "O8": {"Vzz_1e21_V_per_m2": 12.7, "asymmetry": 0.33, "Vzz_axis": "towards a neighbouring S", "isotope": "17O", "quadrupole_coupling_size_MHz": 7.89, "highest_NQR_line_MHz": 2.32}}}, "structure": {"cell": {"a": 8.443, "c": 21.759}, "sites": [["Fe", "3a", 0, 0, 0], ["Fe", "3a", 0, 0, 0.2148], ["Fe", "3a", 0, 0, 0.4979], ["S", "9b", 0.0019, 0.7108, 0.6066], ["S", "9b", 0.0079, 0.2884, 0.1042], ["O", "9b", 0.0212, 0.2016, 0.1616], ["O", "9b", 0.0001, 0.8046, 0.5497], ["O", "9b", 0.0213, 0.201, 0.443], ["O", "9b", 0.0721, 0.2232, 0.0514], ["O", "9b", 0.0871, 0.5154, 0.428], ["O", "9b", 0.1554, 0.6988, 0.9323], ["O", "9b", 0.1581, 0.715, 0.3274], ["O", "9b", 0.1918, 0.7446, 0.6138]], "relaxed_in": "r²SCAN+U (U = 2.5 eV on Fe)", "starting_structure": "a calculated one from the Materials Project"}, "ground_state": {"method": "r²SCAN+U", "program": "dft", "energy_above_hull_meV_per_atom": 104, "magnetic_order": "ferrimagnetic"}, "notes_on_the_results": {"notes": ["By Löwdin's projections, O2's p orbital along the axis of Vzz holds 1.48 electrons, and the two across it 1.79 each on average; O3's p orbital along the axis of Vzz holds 1.47 electrons, and the two across it 1.78 each on average; O6's p orbital along the axis of Vzz holds 1.47 electrons, and the two across it 1.77 each on average. These counts move charge from anions to cations, so they compare only between sites with like neighbours, and to about 0.03 electron. In our tests such counts followed large changes of a gradient, but not always those of about 10%.", "The remaining notes are on the crystal's structure and ground state.", "The electrons with a U may settle in several states, and this is the lowest that a search found in this cell."]}, "run_times": {"this_property": ["r²SCAN+U single point with electric field gradients (33 atoms, 98 k-points, spin-polarised): 71 s on 16 vCPUs (Intel Xeon).", "r²SCAN+U single point (33 atoms, 98 k-points, spin-polarised): 46 s on 16 vCPUs (AMD EPYC).", "Together these used 31 vCPU-minutes."]}}